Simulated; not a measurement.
{"formula": "Nb2Co3Zn", "space_group": "P6_3/mmc", "property": "magnetic ground state among collinear orders", "method": {"name": "r²SCAN", "program": "dft", "known_error": "On metals of V to Ni other than oxides and halides in our tests, it told rightly whether a magnet has a net moment or is an antiferromagnet in 82 of 96, made strong magnets' net moments 14% too large on average, and gave moments to 13 of 22 that have no magnetic order. Its competing phases and elements may have used any of our builds. Put on one zero, their energies agreed within 0.13 meV per atom in nine of ten, but about one magnetic run in fifty ended in another state."}, "notes": ["The moments are spins alone, and a site's is that within a sphere whose radius is about 0.4 of its atom's shortest bond.", "Moments that are too large can reverse the polarisation's sign, as they do in iron.", "r²SCAN puts the magnetic metals Cr, Fe and Co too low in energy beside many of their compounds, so one that has been made can seem unstable, most of all where that element is among its competing phases.", "In our tests r²SCAN made most magnetic metals' net moments too large, a few by over half. A weak moment can be several times too large, and even a large one may not be real."], "caution": "Some of these results are doubtful; see the notes after them.", "values": {"magnetic_order": "ferromagnetic", "kind_of_order_is_decided_in_this_method": true, "net_moment_μB_per_formula_unit": 6.47, "magnetisation_T": 0.93, "site_moments_μB": {"Nb": 0.45, "Co": 1.89}, "spin_polarisation_at_fermi_level_percent": -16, "list_of_orders": [{"order": "parallel spins", "energy_meV_per_magnetic_atom": 0}, {"order": "spins opposed in none of the Co–Co pairs at 2.33 Å, none at 2.48 Å and half at 4.30 Å", "energy_meV_per_magnetic_atom": 38}, {"order": "spins opposed in none of the Co–Co pairs at 2.33 Å, none at 2.48 Å and all at 4.30 Å", "energy_meV_per_magnetic_atom": 75}, {"order": "spins opposed in none of the Co–Co pairs at 2.33 Å, 2/3 at 2.48 Å and 1/3 at 4.30 Å", "energy_meV_per_magnetic_atom": 107}]}, "structure": {"cell": {"a": 4.815, "c": 8.112}, "sites": [["Nb", "4f", "1/3", "2/3", 0.068], ["Co", "6h", 0.8283, 0.6566, 0.25], ["Zn", "2a", 0, 0, 0]], "relaxed_in": "r²SCAN", "starting_structure": "a calculated one from the Alexandria database"}, "ground_state": {"method": "r²SCAN", "program": "dft", "energy_above_hull_meV_per_atom": 68}, "notes_on_the_results": {"notes": ["By their coarse meshes of k-points, the list's energies can be several meV off.", "The polarisation is averaged over about 0.1 eV, and is negative since it favours the minority spin.", "This is the lowest state found from 12 collinear starts. The list's distances and energies, per Co, are from rougher runs with fewer k-points, on the structure relaxed from parallel spins. With the two compared states relaxed and with the full k-points, the best other state lies 37 meV per Co higher. The list leaves out further states, from +118 up."]}}